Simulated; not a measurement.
{"formula": "Au2SnF8", "space_group": "P-1", "property": "surface energy and band edges", "of": {"face": "(1 -1 1)", "termination": "F, with F at 0.71 Å and AuF at 1.16 Å beneath it as cut"}, "method": {"name": "r²SCAN+rVV10 on a slab, with HSE06 for the band edges that are marked so", "program": "dft", "known_error": "In our tests on ten faces, ionisation energies were on average 0.4 eV off in HSE06 and 0.8 in r²SCAN, and up to 1.1 and 1.7 too low (MgO), and seven faces' affinities 0.3 and 0.4 eV off on average, and up to 0.9 and 1.2; the surface energy is untested."}, "notes": ["The band edges are the crystal's own, and leave out the face's states in the gap.", "Layers, chains or molecules can stay where the learned potential left them, with forces under the limit, so the outer atoms' moves are unsure.", "The cut isn't flat, but goes round some atoms.", "The cut breaks 3.9 Au–F (2.15 Å) bonds per nm², besides 3.9 Au–F (2.73 Å) contacts, for the two new faces together.", "The slab is bare and stoichiometric. A learned potential (PET-OMat) chose its cut and starting positions, from which r²SCAN+rVV10 relaxed it, with its middle held. A reconstruction may have been missed.", "The remaining notes are on the crystal's structure and ground state.", "In our tests on compounds of Rh, Ir, Pd, Pt or Au with oxygen or a halogen, the gap in r²SCAN+rVV10 was typically 30 to 50% narrower than HSE06's, which may itself be too wide.", "With spin–orbit coupling a gap in r²SCAN+rVV10 is usually too narrow, so it needn't be nearer the real one than the gap without."], "structure": {"cell": {"a": 5.031, "b": 5.66, "c": 6.013, "alpha": 93.98, "beta": 107.46, "gamma": 104}, "sites": [["Au", "2i", 0.244, 0.6529, 0.582], ["Sn", "1a", 0, 0, 0], ["F", "2i", 0.1958, 0.7604, 0.8882], ["F", "2i", 0.2004, 0.2378, 0.8541], ["F", "2i", 0.3129, 0.5629, 0.2979], ["F", "2i", 0.3356, 0.0833, 0.3023]], "relaxed_in": "r²SCAN+rVV10", "starting_structure": "a calculated one from the Alexandria database", "slab": {"atoms": 77, "thickness_A": 21.6, "surface_cell": {"a": 7.97, "b": 6.6, "gamma": 105.1}}}, "values": {"surface_energy_J_per_m2": 0.54, "ionisation_energy_eV": 8.86, "electron_affinity_eV": 6.93, "ionisation_energy_hse06_eV": 9.66, "electron_affinity_hse06_eV": 6.55, "gap_at_face_eV": 1.39, "empty_surface_states_below_conduction_bottom_eV": 0.55, "tensile_surface_stress_averaged_over_directions_N_per_m": 0.1, "outer_atoms_move_out_from_slab_middle_A": {"F": -0.13}}, "ground_state": {"method": "r²SCAN+rVV10", "program": "dft", "energy_above_hull_meV_per_atom": 23, "magnetic_order": "none"}, "notes_on_the_results": {"notes": ["The values leave out spin–orbit coupling, which takes the crystal's gap from 1.93 to 1.81 eV, and can move both band edges.", "Another cut of this face gives 0.56 J/m²."]}, "run_times": {"this_property": ["The learned potential PET-OMat, first guess at the structure, which DFT may not use (11 atoms): 10 s on 4 vCPUs (Intel Xeon).", "The learned potential PET-OMat, screening and relaxations of candidate slabs, 2 runs (at most 128 atoms): 2.4 min (1 face) and 6.0 min (15 faces) on 16 vCPUs (AMD EPYC).", "r²SCAN+rVV10 relaxation in a fixed cell, 6 runs (cell with vacuum): from 88 s (55 atoms, 12 k-points, 3 steps) to 6.2 min (55 atoms, 9 k-points, 12 steps) on 16 vCPUs, summing to 19 min.", "r²SCAN+rVV10 single point, 9 runs (cell with vacuum): from 19 s (33 atoms, 6 k-points) to 1.7 min (77 atoms, 12 k-points) on 16 vCPUs, summing to 7.4 min.", "r²SCAN+rVV10 single point, 2 runs (11 atoms): 9 s (96 k-points) and 26 s (72 k-points) on 4 vCPUs.", "r²SCAN+rVV10 single point with band energies, 3 runs (12 k-points, cell with vacuum): from 1.8 min (55 atoms, bands at 29 k-points) to 3.4 min (77 atoms, bands at 20 k-points) on 16 vCPUs, summing to 7.6 min.", "r²SCAN+rVV10 single point with band energies, 2 runs (11 atoms, bands at 1 k-point): 11 s (48 k-points) and 15 s (75 k-points) on 4 vCPUs.", "HSE06 single point with band energies (11 atoms, 75 k-points, bands at 6 k-points): 68 s on 16 vCPUs (AMD EPYC).", "HSE06 single point, 3 runs (cell with vacuum): from 3.0 min (33 atoms, 6 k-points) to 19 min (55 atoms, 4 k-points) on 16 vCPUs, summing to 32 min.", "Together these used 20 vCPU-hours.", "These runs were for 3 cuts of its faces together."]}}